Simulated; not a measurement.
{"formula": "HfFeRhAl", "space_group": "F-43m", "property": "effective masses", "method": {"name": "r²SCAN without spin–orbit coupling or phonons, as the bare bands' conductivity masses, averaged over each edge's carriers at 300 K", "program": "The DFT code and BoltzTraP2 26.3.1", "known_error": "We have no test on magnets, whose masses depend strongly on the functional."}, "notes": ["The distance to the next band is the least at one k-point, among the states within 0.1 eV of the edge.", "The moments are held in their order, which a real crystal may have lost at 300 K. Another order, even of nearly the same energy, can halve or double a heavy mass.", "The remaining notes are on the crystal's structure and ground state.", "r²SCAN puts the magnetic metals Cr, Fe and Co too low in energy beside many of their compounds, so one that has been made can seem unstable, most of all where that element is among its competing phases.", "r²SCAN can choose the wrong magnetic order, or give one to a crystal that really has none."], "caution": "Some of these results are doubtful; see the notes after them.", "structure": {"cell": {"a": 6.133}, "sites": [["Hf", "4a", 0, 0, 0], ["Fe", "4c", 0.25, 0.25, 0.25], ["Rh", "4d", 0.75, 0.75, 0.75], ["Al", "4b", 0.5, 0.5, 0.5]], "relaxed_in": "r²SCAN", "starting_structure": "a calculated one from the Open Quantum Materials Database"}, "values": {"electron_mass_mₑ": 0.93, "electron_density_of_states_mass_mₑ": 4.0, "effective_density_of_conduction_states_at_300_K_per_cm3": 2e+20, "distance_to_the_next_conduction_band_of_its_spin_eV": 0.0, "hole_mass_mₑ": 0.29, "hole_density_of_states_mass_mₑ": 0.79, "effective_density_of_valence_states_at_300_K_per_cm3": 1.8e+19, "distance_to_the_next_valence_band_of_its_spin_eV": 0.0}, "ground_state": {"method": "r²SCAN", "program": "dft", "energy_above_hull_meV_per_atom": 60, "magnetic_order": "antiferromagnetic"}, "notes_on_the_results": {"notes": ["Three bands of one spin meet at the valence top.", "The gap of these bands, 0.28 eV, is well under HSE06's, 0.68, but HSE06 can overstate the gaps of such compounds, so either may be the nearer.", "The real crystal may be a metal, without these band edges.", "The magnetic cell is twice as large as the crystal's primitive cell. That folds the bands, so the next band can be the same one, brought from another wavevector.", "A check of the slopes at some points suggests that the interpolation makes the holes about 8% too light.", "The remaining notes are on the crystal's structure and ground state.", "Calculated moments can open a gap as narrow as this crystal's in one that is really a metal, as r²SCAN's do in TaSe₂, though a real gap may also be wider."]}, "run_times": {"this_property": ["r²SCAN single point with band energies (8 atoms, 392 k-points, bands at 58 k-points, spin-polarised): 25 s on 4 vCPUs (AMD EPYC).", "r²SCAN single point with band energies, 5 runs (8 atoms, 392 k-points, spin-polarised): from 21 s (bands at 256 k-points) to 40 s (bands at 320 k-points) on 16 vCPUs (AMD EPYC), summing to 2.4 min.", "BoltzTraP2, band interpolation and Boltzmann transport (8 atoms, 10 bands, 825 irreducible k-points): 53 s on 4 vCPUs (AMD EPYC).", "Together these used 43 vCPU-minutes."]}}